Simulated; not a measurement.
{"formula": "NaAlMo2O8", "space_group": "C2/c", "property": "electric field gradients and quadrupole couplings", "method": {"name": "r²SCAN", "program": "dft", "known_error": "In our tests on 74 crystals, 83 quadrupole couplings of various elements lay typically 10% from the measured ones, and within 25% four times in five, though small ones can be far off."}, "notes": ["The gradients are for atoms at rest. Vzz is the tensor's principal value of largest size. A coupling is the size of eQVzz/h, for the isotope's tabulated quadrupole moment Q (Stone, IAEA, INDC(NDS)-0833, 2021). A site's number counts its element's sites in the structure's order.", "The remaining notes are on the crystal's structure and ground state.", "In a wide-gap oxide of Ti, V, Nb, Ta, Mo or W, the gap in r²SCAN is typically 0 to 15% below the measured edge of absorption, by our tests."], "structure": {"cell": {"a": 9.636, "b": 5.238, "c": 13.313, "beta": 90.49}, "sites": [["Na", "4e", 0, 0.0755, 0.25], ["Al", "4a", 0, 0, 0], ["Mo", "8f", 0.1736, 0.4655, 0.6189], ["O", "8f", 0.0731, 0.1769, 0.6126], ["O", "8f", 0.0952, 0.3001, 0.0426], ["O", "8f", 0.1518, 0.0903, 0.4202], ["O", "8f", 0.171, 0.4172, 0.2396]], "relaxed_in": "r²SCAN", "starting_structure": "a measured one from the Crystallography Open Database"}, "values": {"sites": {"Na": {"Vzz_1e21_V_per_m2": 0.56, "asymmetry": 0.42, "isotope": "23Na", "quadrupole_coupling_size_MHz": 1.4, "highest_NQR_line_MHz": 0.719}, "Al": {"Vzz_1e21_V_per_m2": 0.66, "asymmetry": 0.27, "Vzz_axis": "towards a neighbouring O", "isotope": "27Al", "quadrupole_coupling_size_MHz": 2.35, "highest_NQR_line_MHz": 0.694}, "Mo": {"Vzz_1e21_V_per_m2": 4.99, "asymmetry": 0.35, "isotope": "95Mo", "quadrupole_coupling_size_MHz": 2.65, "highest_NQR_line_MHz": 0.778}, "O1": {"Vzz_1e21_V_per_m2": 4.04, "asymmetry": 0.2, "isotope": "17O", "quadrupole_coupling_size_MHz": 2.5, "highest_NQR_line_MHz": 0.743}, "O2": {"Vzz_1e21_V_per_m2": 3.6, "asymmetry": 0.64, "isotope": "17O", "quadrupole_coupling_size_MHz": 2.23, "highest_NQR_line_MHz": 0.627}, "O3": {"Vzz_1e21_V_per_m2": 4.26, "asymmetry": 0.18, "isotope": "17O", "quadrupole_coupling_size_MHz": 2.64, "highest_NQR_line_MHz": 0.786}, "O4": {"Vzz_1e21_V_per_m2": 1.0, "asymmetry": 0.38, "isotope": "17O", "quadrupole_coupling_size_MHz": 0.618, "highest_NQR_line_MHz": 0.18}}}, "ground_state": {"method": "r²SCAN", "program": "dft", "energy_above_hull_meV_per_atom": 0, "magnetic_order": "none"}, "notes_on_the_results": {"notes": ["By Löwdin's projections, Al's p orbital along the axis of Vzz holds 0.43 electrons, and the two across it 0.44 each on average. These counts move charge from anions to cations, so they compare only between sites with like neighbours, and to about 0.03 electron. In our tests an imbalance of under 0.2 electron followed the gradient poorly."]}, "run_times": {"this_property": ["r²SCAN single point with electric field gradients (24 atoms, 120 k-points): 8 s on 16 vCPUs (AMD EPYC).", "r²SCAN single point (24 atoms, 120 k-points): 15 s on 16 vCPUs (AMD EPYC).", "Together these used 6.1 vCPU-minutes."]}}